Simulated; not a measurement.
{"formula": "CaLaCu", "space_group": "Cmcm", "property": "Bader charges", "method": {"name": "r²SCAN, with Bader's analysis of the density", "program": "our DFT code", "known_error": "In our tests on over 100 crystals, our DFT code's and VASP's mean charges of an element differed by 0.01 e in the median, and by about 0.3 e at most, in perchlorates, where our DFT code's match a calculation with all the electrons."}, "notes": ["A Bader charge is not an oxidation state: in a salt it's usually smaller, and in an alloy it also counts how the atoms share the space.", "Our own script averages the atoms' charges, and gives any maximum of the density on a bond between two like atoms of a non-metal or metalloid to those atoms.", "Electrons between the atoms, as in an electride, count as an atom's unless the density has a maximum there."], "values": {"mean_charges_e": {"Ca": 0.81, "La": 0.47, "Cu": -1.28}, "mean_basin_volumes_Å3": {"Ca": 27.1, "La": 39.8, "Cu": 26.2}}, "structure": {"cell": {"a": 3.898, "b": 21.457, "c": 4.449}, "sites": [["Ca", "4c", 0, 0.1921, 0.25], ["La", "4c", 0, 0.4269, 0.25], ["Cu", "4c", 0, 0.0347, 0.25]], "relaxed_in": "r²SCAN", "starting_structure": "a calculated one from the Alexandria database"}, "ground_state": {"method": "r²SCAN", "program": "our DFT code", "energy_above_hull_meV_per_atom": 19, "magnetic_order": "none"}, "run_times": {"this_property": ["Our DFT code, r²SCAN single point with Bader charges (6 atoms, 560 k-points): 33 s on 4 vCPUs (AMD EPYC)."]}}